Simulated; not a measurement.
{"property": "how strain changes a hop's barrier", "host": "rutile GeO2", "formula": "GeO2", "defect": "S on a site of O paired with a vacancy of O", "symbol": "S_O–v_O", "method": "Plane-wave PAW DFT, in a supercell of 144 sites with one k-point away from Γ, Gaussian smearing of 0.01 eV and no symmetry, at 0 K and without vibrations, dispersion or spin–orbit coupling. The starts are the lowest form and the highest saddle of the lowest path for long-range travel that a search with elastic bands had found in r²SCAN, without strain and with an older build. That path keeps the vacancy within 4.3 Å of the guest. r²SCAN relaxed the atoms to 0.005 eV/Å without strain, and to 0.01 at each strain of the series. The saddle, to twice those forces, came from a minimum-mode search that tested its curvature and order once but not its ends, and was mostly followed by relaxations across that mode and our own Newton steps along it. HSE06 and PBEsol each moved the atoms again, without strain. Each method has its own lattice and elastic constants, and its cutoff's middle is 570 eV in r²SCAN, 510 eV in HSE06 and 510 eV in PBEsol. Each relaxed cell was searched for lower electronic states. A strained one starts from the unstrained structure and magnetic order, so another form may come lower under strain. Dipoles come from the stress less the perfect supercell's, averaged over the defect's own symmetry. Charged formation energies have Kumagai and Oba's correction, with r²SCAN's static permittivity and its slope in the strain. Their dipoles take the band edge's own slope, in place of the program's estimated offset. A barrier is a plain difference of energies.", "known_error": "This kind missed its check against measurements. The main methods missed five measured migration volumes, all small, by 93% of their mean size on average. Only one was in a host with a gap, germanium, where r²SCAN has the right sign but over twice the size. No saddle's anisotropy was checked. A migration volume can depend on the supercell's size, mostly in oxides and Ge. In r²SCAN a larger supercell changed 13 of 77 migration volumes by over 10% and 0.5 Å³, with a median of 19% among those. Ten of them were among the 32 in oxides, and two among the five in Ge.", "definitions": "Strain and stress are positive in tension. The conventional cell's a lies along x and its b in the plane of x and y, and tensors are listed as xx, yy, zz, yz, xz and xy. The elastic dipole is minus the formation energy's slope in the strain, with the atoms' chemical potentials fixed. The relaxation volume is that energy's slope in the pressure, where 1 Å³ is 6.24 meV/GPa. It's the crystal's change of volume at a fixed number of sites. An atom's listed neighbours are only its nearest, and may leave out bonds that are over about a tenth longer. So these volumes and the series leave out the new site that a vacancy's atom may take elsewhere, which its formation volume and enthalpy would include. A charged defect's values depend on where its electrons go, and have the Fermi level tied to the valence band's top unless they name the conduction band. Where a strain splits either edge, dipoles and slopes take its mean. The barrier is the saddle's energy over the lowest form's, which needn't lie beside it, and leaves out the defect's formation. The migration dipole is the saddle's less the mean over the lowest form's orientations, and a positive migration volume means that pressure raises the barrier. Under biaxial strain the crystal is a film on the named plane with a free face, and under uniaxial stress a bar along the named direction with free sides, both by linear elasticity. Slopes are for the printed orientation under each equivalent plane or direction. The series takes at each sign the one that lowers the energy most, as if the defect could turn, and does so for the form and the saddle separately, so it gives the easiest copy of this hop, which needn't be enough for long-range travel. The barrier's slopes hold only while a strain splits the lowest form's orientations by less than kT.", "notes": ["Another saddle on the path lay within 0.15 eV of this one, and could become the highest under strain.", "This charge needn't be the stable one at a given Fermi level.", "Without strain, one such path runs only within one plane, or any equivalent one, and the search found none as low that spreads further."], "host_crystal": {"space_group": "P4_2/mnm", "a_b_c_Å": {"r²SCAN": [4.412, 4.412, 2.87], "HSE06": [4.408, 4.408, 2.861], "PBEsol": [4.428, 4.428, 2.884]}, "volume_per_atom_Å3": {"r²SCAN": 9.31, "HSE06": 9.27, "PBEsol": 9.42}, "bulk_modulus_GPa": {"r²SCAN": 241, "HSE06": 244, "PBEsol": 220}, "elastic_constants_in_r²SCAN_GPa": {"C11": 324, "C12": 181, "C13": 177, "C33": 581, "C44": 157, "C66": 259}, "band_gap_eV": {"r²SCAN": 2.5, "HSE06": 3.85, "PBEsol": 1.58}, "gap_under_pressure_meV_per_GPa": {"r²SCAN": 51.4, "HSE06": 52.8, "PBEsol": 51.4}}, "lowest_form": {"charge": 2, "net_spin_μB": 0, "structure_in_r²SCAN": {"point_group_within_0.1_Å": "1", "in_words": "One S has 3 Ge at 2.11 to 2.25 Å, and lies 0.62 Å from a site of O, which in the perfect crystal has 3 neighbours at a mean 1.89 Å. A site of O, which in the perfect crystal has 3 neighbours at a mean 1.89 Å, is empty, with 3 Ge at 2.07 to 2.22 Å from its middle. The host's other largest moves are Ge by 0.36 Å.", "nearest_atoms_Å": ["S 0.06 -0.87 -0.64", "Ge -1.01 1.81 2.21", "Ge -1.01 1.82 -0.98", "Ge 1.63 -0.56 0.74", "Ge 1.40 -0.40 -2.30", "Ge -1.05 -2.83 -0.78"]}, "Bader_charges_and_volumes_in_r²SCAN": "S -0.79 e and 18.1 Å³; the perfect host's Ge +2.61 e and 5.9 Å³; the perfect host's O -1.31 e and 11.0 Å³", "elastic_dipole_eV": {"r²SCAN": [23.1, 20.2, 27.7, -4.7, 1.4, -1.5], "HSE06": [23.7, 20.7, 28.2, -4.6, 1.3, -2.1], "PBEsol": [20.8, 18.2, 25.4, -4.2, 1.3, -1.7]}, "relaxation_volume_Å3": {"r²SCAN": 15.0, "HSE06": 15.2, "PBEsol": 14.8}, "relaxation_volume_with_the_Fermi_level_at_the_conduction_band_Å3": {"r²SCAN": 31.5, "HSE06": 32.1, "PBEsol": 31.3}}, "saddle": {"charge": 2, "net_spin_μB": 0, "structure_in_r²SCAN": {"point_group_within_0.1_Å": "1", "in_words": "One S has 3 Ge at 2.12 to 2.18 Å, and lies 0.47 Å from a site of O, which in the perfect crystal has 3 neighbours at a mean 1.89 Å. One O lies between the sites, with 1 Ge at 1.73 Å. A site of O, which in the perfect crystal has 3 neighbours at a mean 1.89 Å, is empty, with 2 Ge at 2.00 to 2.01 Å and 1 Ge at 2.17 Å from its middle. A site of O, which in the perfect crystal has 3 neighbours at a mean 1.89 Å, is empty, with 3 Ge at 1.95 to 2.08 Å from its middle.", "nearest_atoms_Å": ["S 0.91 -1.22 -1.50", "O -0.24 0.36 0.32", "Ge -0.07 1.73 1.37", "Ge -2.24 -0.69 -0.25", "Ge -0.24 1.59 -1.60", "Ge -2.39 -0.78 2.89", "Ge 2.36 -0.78 -0.02", "Ge 2.22 -0.59 -3.08", "Ge -0.21 -3.09 -1.57"]}, "Bader_charges_and_volumes_in_r²SCAN": "S -0.77 e and 16.6 Å³; O -1.23 e and 12.7 Å³", "elastic_dipole_eV": {"r²SCAN": [23.7, 27.1, 33.4, -2.5, 2.3, 3.5], "HSE06": [24.5, 28.0, 33.8, -2.6, 2.3, 3.6], "PBEsol": [21.2, 24.5, 30.5, -2.3, 1.9, 2.5]}, "relaxation_volume_Å3": {"r²SCAN": 17.7, "HSE06": 18.0, "PBEsol": 17.4}, "relaxation_volume_with_the_Fermi_level_at_the_conduction_band_Å3": {"r²SCAN": 34.2, "HSE06": 34.9, "PBEsol": 33.9}}, "hop": {"largest_moves_between_its_ends": "O by (2.1, 0.6, -1.3) Å", "barrier_eV": {"r²SCAN": 2.18, "HSE06": 2.2, "PBEsol": 1.97}, "migration_dipole_eV": {"r²SCAN": [2.2, 5.6, 5.7, -2.5, 2.3, 3.5], "HSE06": [2.4, 5.9, 5.7, -2.6, 2.3, 3.6], "PBEsol": [1.8, 5.1, 5.2, -2.3, 1.9, 2.5]}, "migration_volume_Å3": {"r²SCAN": 2.8, "HSE06": 2.9, "PBEsol": 2.7}, "slopes_of_the_barrier": {"meV_per_%_of_biaxial_strain": {"(0 0 1)": {"r²SCAN": -42, "HSE06": -49, "PBEsol": -36}}, "meV_per_%_of_strain_under_uniaxial_stress": {"[1 0 0]": {"r²SCAN": 14, "HSE06": 12, "PBEsol": 15}, "[0 1 0]": {"r²SCAN": -36, "HSE06": -39, "PBEsol": -33}}}, "classical_rates_with_an_assumed_prefactor_of_1e13_per_s": {"at_400_°C": {"log10_of_hops_per_s": {"r²SCAN": -3.3, "HSE06": -3.5, "PBEsol": -1.8}, "factor_at_1_GPa_of_pressure": {"r²SCAN": 0.74, "HSE06": 0.73, "PBEsol": 0.75}, "range_of_the_methods_in_decades": 1.7}}}, "agreement_of_the_methods": "Each of the defect's volumes and slopes has 3 methods. Of the 8 that aren't close to zero, they agree on every sign, and their range is a median 5% of the largest size.", "series_in_r²SCAN": {"hydrostatic_pressure": {"volume_change_%": [-1.5, 0.0, 1.5], "pressure_GPa": [3.79, 0.0, -3.44], "lowest_form": {"mean_distance_from_S_to_its_3_nearest_Ge_Å": [2.178, 2.187, 2.196], "mean_distance_from_an_empty_site_of_O_to_its_neighbours_Å": [2.117, 2.132, 2.145]}, "saddle": {"mean_distance_from_S_to_its_3_nearest_Ge_Å": [2.137, 2.148, 2.16], "mean_distance_from_an_empty_site_of_O_to_its_neighbours_less_any_that_has_left_its_site_Å": [2.032, 2.045, 2.058]}, "barrier_eV": [2.243, 2.183, 2.117]}, "biaxial_strain_on_(0 0 1)": {"strain_%": [-2.0, -1.0, 0.0, 1.0, 2.0], "stress_GPa": [-8.91, -4.21, 0.0, 3.72, 6.98], "volume_change_per_unit_strain": 1.39, "lowest_form": {"mean_distance_from_S_to_its_3_nearest_Ge_Å": [2.17, 2.178, 2.187, 2.197, 2.207], "mean_distance_from_an_empty_site_of_O_to_its_neighbours_Å": [2.111, 2.122, 2.132, 2.14, 2.148]}, "saddle": {"mean_distance_from_S_to_its_3_nearest_Ge_Å": [2.127, 2.137, 2.148, 2.16, 2.173], "mean_distance_from_an_empty_site_of_O_to_its_neighbours_less_any_that_has_left_its_site_Å": [2.022, 2.035, 2.045, 2.055, 2.065]}, "barrier_eV": [2.247, 2.22, 2.183, 2.134, 2.075]}, "uniaxial_stress_along_[1 0 0]_unless_another_is_named": {"strain_%": [-1.0, 0.0, 1.0], "stress_GPa": [-2.09, 0.0, 2.06], "volume_change_per_unit_strain": 0.37, "lowest_form": {"direction": ["[0 1 0]", null, "[1 0 0]"], "mean_distance_from_S_to_its_3_nearest_Ge_Å": [2.186, 2.187, 2.191], "mean_distance_from_an_empty_site_of_O_to_its_neighbours_Å": [2.129, 2.132, 2.133]}, "saddle": {"direction": ["[1 0 0]", null, "[0 1 0]"], "mean_distance_from_S_to_its_3_nearest_Ge_Å": [2.145, 2.148, 2.151], "mean_distance_from_an_empty_site_of_O_to_its_neighbours_less_any_that_has_left_its_site_Å": [2.042, 2.045, 2.047]}, "barrier_eV": [2.191, 2.183, 2.168]}}, "run_times": ["r²SCAN relaxation and search for lower states of the perfect supercell, in the DFT code (144 atoms): 155 s on 8 vCPUs (Intel Xeon).", "r²SCAN relaxation and search for lower states, in the DFT code (143 atoms): 146 s on 8 vCPUs (AMD EPYC 9755).", "r²SCAN relaxations and searches for lower states under strain of the perfect supercell, in the DFT code, 4 runs (144 atoms): 183 to 333 s each on 8 vCPUs (AMD EPYC).", "r²SCAN relaxations and searches for lower states under strain, in the DFT code (143 atoms): 1,001 s on 8 vCPUs (AMD EPYC 9755).", "r²SCAN saddle search and search for lower states, in the DFT code (143 atoms): 790 s on 8 vCPUs (AMD EPYC 9755).", "r²SCAN saddle searches and searches for lower states under strain, in the DFT code (143 atoms): 1,422 s on 8 vCPUs (AMD EPYC 9755).", "HSE06 relaxation and search for lower states of the perfect supercell, in the DFT code (144 atoms): 21 s on one H200.", "HSE06 relaxation and search for lower states, in the DFT code (143 atoms): 25 s on one H100.", "HSE06 saddle search and search for lower states, in the DFT code (143 atoms): 36 s on one H100.", "PBEsol relaxation and search for lower states of the perfect supercell, in the DFT code (144 atoms): 51 s on 8 vCPUs (AMD EPYC).", "PBEsol relaxation and search for lower states, in the DFT code (143 atoms): 105 s on 8 vCPUs (AMD EPYC 9755).", "PBEsol saddle search and search for lower states, in the DFT code (143 atoms): 105 s on 8 vCPUs (AMD EPYC 9755)."]}